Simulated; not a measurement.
{"formula": "Ra2VF6", "space_group": "P2_1/c", "property": "relaxed structure and formation energy", "method": {"name": "r²SCAN+U (U = 1 eV on V)", "program": "dft", "known_error": "On oxides and halides with a U in our tests, it missed measured formation enthalpies by 0.03 eV per atom and volumes by 1% on average."}, "notes": ["DFT took every step of the relaxation. No distortion of lower symmetry was looked for, except any that an order of spins or orbitals brings, so the crystal may be unstable against one.", "The values with spin–orbit coupling rest on a further run, with no atom moved and the spins started along c. All the others leave it out.", "The hull is built from a list of measured and predicted phases of these elements, in the same method. Most of those were relaxed by a learned potential and then loosely by DFT, which in a few left the potential's cell as it was.", "The energies of the metals with a U, and of O₂, F₂ and Cl₂, each have a shift that is fitted to measured formation enthalpies.", "In our tests on fluorides of Cr and Co, the method favoured the metal's higher valence by about 0.2 eV per metal atom, which bears on the energy above the hull.", "A label such as F1 counts that element's sites, in the structure's order.", "The formation energy is relative to bcc Ra, V's fitted energy and F₂'s fitted energy.", "Our list of phases has no other structure of this formula, so none was compared.", "Nearly all the compounds of Ra from which the hull is built are copies of like elements' compounds, so a missing competing phase is likelier than usual.", "Radium has no stable isotope, so this crystal is radioactive.", "In our tests on five chlorides and bromides, the gap in r²SCAN with a U was up to 1.5 eV too narrow. We have tested no fluoride, whose gap may be several eV too narrow.", "r²SCAN+U can choose the wrong magnetic order, or give one to a crystal that really has none."], "caution": "Some of these results are doubtful; see the notes after them.", "structure": {"cell": {"a": 5.554, "b": 7.177, "c": 9.607, "beta": 120.07}, "sites": [["Ra", "4e", 0.2855, 0.0954, 0.7332], ["V", "2a", 0, 0, 0], ["F", "4e", 0.1612, 0.0366, 0.2444], ["F", "4e", 0.1888, 0.7358, 0.0571], ["F", "4e", 0.3497, 0.144, 0.0362]], "relaxed_in": "r²SCAN+U (U = 1 eV on V)", "before_relaxation": {"source": "a guess, made by putting other elements into another crystal's structure, with its cell estimated from like compounds, by learned potentials and a fit to DFT's volumes", "space_group": "P2_1/c", "cell": {"a": 5.53, "b": 6.442, "c": 9.872, "beta": 121.39}, "sites": [["Ra", "4e", 0.2799, 0.0971, 0.7393], ["V", "2a", 0, 0, 0], ["F", "4e", 0.1455, 0.0383, 0.2466], ["F", "4e", 0.1971, 0.7272, 0.0589], ["F", "4e", 0.3503, 0.1497, 0.0427]]}}, "values": {"formation_energy_eV_per_atom": -3.703, "energy_above_hull_meV_per_atom": 34, "band_gap_eV": 2.36, "gap_is_direct": true, "least_direct_gap_eV": 2.36, "density_g_per_cm3": 6.18, "volume_Å3_per_atom": 18.41, "magnetic_order": "ferromagnetic", "kind_of_order_is_decided_in_this_method": false, "net_moment_μB_per_formula_unit": 3.0, "formation_energy_with_spin_orbit_eV_per_atom": -3.7, "band_gap_with_spin_orbit_eV": 2.37, "dimensions_of_bonding": 3, "is_polar": false, "nearest_neighbours_Å": {"V–F": 2.07, "Ra–F": 2.73}, "neighbours": {"Ra": "9 F at 2.73 to 3.12 Å", "V": "6 F (4 at 2.07 and 2 at 2.10 Å) [VF₆ octahedron, angles 84 to 96°]", "F1": "1 V at 2.07 Å and 3 Ra (1 at 2.74, 1 at 2.76 and 1 at 3.12 Å)", "F2": "1 V at 2.10 Å and 3 Ra (1 at 2.81, 1 at 2.86 and 1 at 2.89 Å)", "F3": "1 V at 2.07 Å and 3 Ra (1 at 2.73, 1 at 2.77 and 1 at 2.81 Å)"}, "shortest_distances_of_other_pairs_Å": {"Ra–V": 3.52}, "lowest_mixture_of_other_formulas": [{"formula": "RaVF4", "space_group": "Cmc2_1", "share_of_atoms": 0.667, "formation_energy_eV_per_atom": -3.563, "structure_is_by_analogy": true}, {"formula": "RaF2", "space_group": "Fm-3m", "share_of_atoms": 0.333, "formation_energy_eV_per_atom": -4.086}], "energy_above_that_mixture_meV_per_atom": 34}, "notes_on_the_results": {"notes": ["The lowest orders that were compared lie within 1 meV per magnetic atom of each other, so in this method the crystal would order only below about 10 K, if at all, unless other pairs of spins couple more strongly.", "Through its 9 F, Ra shares faces with 2 Ra and 2 V, edges with 2 Ra and 1 V, and corners with 8 Ra and 1 V. Through its 6 F, V shares faces with 4 Ra, edges with 2 Ra, and corners with 2 Ra.", "The relaxed crystal is itself among the listed phases, one built by analogy with a form of Ba₂VF₆.", "The magnetic order is undecided, since the lowest states are too close to rank with confidence.", "The gap depends on the order: in r²SCAN+U and on the same k-points, another state, with opposed spins and no net moment, has a gap that is 0.06 eV wider.", "Occupations of the d shells' natural orbitals, out of 1 for each spin, with U = 1 eV on V: V, majority 0.99 × 3, 0.12 × 2 and minority 0.11, 0.10, 0.04 × 3.", "The band gap is direct, at Γ. Both edges of the gap belong to the majority spin."]}, "run_times": {"relaxation_and_ground_state": ["r²SCAN+U single point, 6 runs (18 atoms): from 31 s (36 k-points, spin-polarised, light settings) to 4.1 min (36 k-points, light settings) on 4 vCPUs, summing to 7.7 min.", "r²SCAN+U single point, 16 runs (spin-polarised): from 11 s (18 atoms, 96 k-points, light settings) to 84 s (36 atoms, 48 k-points, light settings) on 16 vCPUs, summing to 10 min.", "r²SCAN+U relaxation, 2 runs (18 atoms, 36 k-points, spin-polarised): 47 s (2 steps) and 3.1 min (13 steps) on 16 vCPUs (Intel Xeon).", "r²SCAN+U single point with band energies, 3 runs (18 atoms, spin-polarised): from 22 s (126 k-points, bands at 5 k-points) to 74 s (126 k-points, bands at 91 k-points) on 16 vCPUs, summing to 2.0 min.", "r²SCAN+U+SOC single point with band energies (18 atoms, 24 k-points, bands at 16 k-points): 2.9 min on 16 vCPUs (Intel Xeon).", "Together these used 5.5 vCPU-hours."]}}